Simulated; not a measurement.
{"material": "amorphous SiO₂/largely crystalline HfO₂ with an oxide layer of 75% Sc and 25% V", "family": "dipole layers between amorphous silica and largely crystalline hafnia", "design": {"dopant": "V", "codopant": "Sc", "share": 75}, "added_cations_1e14_per_cm2": {"Sc": 5.44, "V": 1.81}, "method": "Learned potentials made this structure. NEP89 quenched the two films, and PET-MAD relaxed them, and then, with every mass set to 25 u, melted the middle of the stack at 5000 K, held it at 3200 K for 4.5 ps, cooled it to 1400 K in 9 ps and then to 100 K, and relaxed it. r²SCAN at 500 eV (PAW, Γ point, dipole correction) then relaxed it for up to 12 steps, towards 0.12 eV/Å. Atoms tagged 0 stayed where the potentials put them, and those tagged 2 moved as one body. The undoped stacks' and crystalline oxides' values were calculated beforehand in the DFT code, with the same PAW files. A threshold shift is the vacuum step of a blank, which is the same stack with a layer of HfO₂, less this stack's.", "check_against_measurements": "This method missed its check: for six elements, differences between mean shifts were 0.32 V off, where 0.25 was allowed and predicting no change gives 0.44. That supports a large change's direction, and not its size. The other quantities are unchecked. Measured with Sc alone, in other stacks: −0.05 V for a whole film of its oxide, with fixed charge taken out (Adachi et al., ECS Transactions 11(4), 157, 2007). No measured shift was compared for V.", "limits": "There is no silicon channel, gate metal or fixed charge, and the layer was put at the interface by hand. The potentials have no explicit long-range electrostatics. PET-MAD's energies favour large dipoles more than r²SCAN's do, so it probably exaggerates differences between layers. The slab's free faces can set its gap. The melt's height is fixed by an assumed volume for each oxide, which the added thickness mostly repeats.", "note": "This is one small glass. Its step scatters from glass to glass by 0.6 to 1.2 V, depending on the layer, so only the mean of many is a prediction. A state's shares are as the DFT code divides it among the atoms, and another division would give other shares.", "zero_of_the_shifts": "The blank only adds HfO₂ to HfO₂, which should shift nothing, yet its vacuum step lies 0.26 ± 0.05 V from that of the stack with no layer, for an unknown cause. So the zero of these shifts is unsure by about that much, and those from the blank were mostly more negative than the measured ones. This layer's mean shift is negative from the blank and positive from the stack with no layer, so the calculation doesn't show which way it moves a threshold.", "threshold_shift_of_all_cells_V": {"mean": -0.195, "standard_error": 0.083, "cells": 126, "mean_from_the_stack_with_no_layer": 0.074}, "r2SCAN": {"vacuum_step_hafnia_less_silica_eV": -1.404, "slab_gap_eV": 2.142, "highest_filled_state_shares": {"O": 0.93, "Si": 0.03, "Hf": 0.0, "V": 0.02, "Sc": 0.01}, "lowest_empty_state_shares": {"O": 0.23, "Si": 0.0, "Hf": 0.02, "V": 0.73, "Sc": 0.01}, "threshold_shift_V": 0.428, "largest_force_left_eV_per_angstrom": 0.091, "dopants": {"Sc": {"effective_coordination_number": 5.08, "oxygen_bond_angstrom": 2.093, "share_of_its_oxygens_on_Si": 0.25, "share_of_its_oxygens_on_Hf": 0.62}, "V": {"effective_coordination_number": 3.63, "oxygen_bond_angstrom": 1.755, "share_of_its_oxygens_on_Si": 0.0, "share_of_its_oxygens_on_Hf": 0.56}}, "Si_O_Si_bridges": 42, "oxygens_on_one_Si": 12, "O_O_bonds": 0}, "structure_from_the_learned_potentials": {"cell_angstrom": [10.5, 10.5, 29.0], "elements": "O O O O O O Si O Si Si Si O O O O O Si Si Si O O O O O O Si Si Si O O O Si O O O O Si O O O O Si O O O O Si Si O O Si Si O O Si O O O O O Si Si Si Si O O O Si O O O Si O O Hf O O Hf O Hf O O O Hf O Hf O O O O Hf O Hf Hf Hf Hf O O O O O O Hf O O O Hf O Hf O O O O Hf O O Hf Hf O O O Hf O O Hf O Hf O O O Hf Hf O O O Hf Hf O O O O Hf O O V O V O O Sc O Sc O O Sc O Sc O O O Sc O O O Sc O", "tags": "1011100110110100010100100110001000010111100100001000111100111110010101012111221222212211122121112112112221111211222212122112211221112212211122211111111111111111111111", "positions_angstrom": [[7.954, 2.76, 9.76], [5.072, 6.774, 6.454], [5.065, 3.872, 10.162], [7.763, 4.517, 11.607], [0.078, 8.63, 12.361], [7.881, 7.636, 6.117], [1.552, 8.604, 6.459], [7.28, 7.484, 10.847], [4.215, 5.155, 9.733], [4.148, 9.952, 6.292], [7.797, 0.274, 11.609], [5.107, 6.498, 9.979], [2.979, 3.093, 6.361], [3.386, 1.804, 12.888], [3.766, 5.393, 8.184], [9.77, 1.144, 8.549], [4.413, 2.364, 6.593], [6.691, 7.951, 12.266], [8.202, 1.289, 8.952], [2.915, 5.148, 10.686], [1.189, 4.68, 7.943], [5.832, 3.13, 6.285], [1.512, 0.348, 11.964], [2.469, 7.542, 7.324], [9.342, 5.638, 5.396], [1.944, 6.378, 11.089], [3.097, 0.577, 11.879], [9.357, 4.074, 5.842], [6.7, 7.83, 8.308], [0.802, 9.751, 7.323], [1.019, 6.678, 9.794], [0.252, 5.694, 8.804], [4.373, 0.968, 5.744], [9.897, 6.681, 7.804], [2.63, 5.498, 5.861], [7.387, 5.423, 9.191], [3.447, 0.871, 8.746], [7.064, 1.526, 12.302], [0.47, 9.819, 9.887], [1.545, 2.331, 17.313], [1.119, 6.023, 12.412], [7.42, 2.819, 6.565], [1.883, 1.278, 8.563], [9.687, 1.555, 16.476], [0.444, 3.66, 5.754], [4.423, 2.023, 8.181], [1.805, 4.212, 6.486], [0.62, 0.262, 8.562], [7.132, 9.513, 12.38], [3.784, 10.035, 7.884], [9.432, 7.019, 6.263], [6.34, 7.835, 6.731], [3.943, 9.83, 12.431], [9.821, 4.733, 9.744], [6.62, 6.796, 9.547], [2.858, 7.719, 11.255], [8.34, 2.939, 5.156], [7.462, 1.465, 7.498], [4.749, 10.492, 18.072], [3.666, 0.803, 10.36], [0.476, 2.428, 16.054], [8.289, 4.37, 10.042], [3.643, 8.252, 12.572], [3.541, 6.37, 6.909], [8.438, 3.956, 7.24], [7.546, 0.223, 9.972], [2.795, 9.296, 5.587], [2.92, 2.407, 14.351], [5.598, 9.187, 6.167], [9.393, 0.346, 11.78], [0.24, 7.899, 5.72], [0.245, 9.964, 11.499], [7.891, 3.144, 21.825], [8.264, 5.249, 17.239], [5.6, 6.571, 19.936], [9.694, 8.339, 20.245], [7.89, 10.145, 21.826], [4.052, 1.39, 22.323], [6.333, 5.503, 15.199], [1.387, 6.64, 23.418], [7.935, 1.392, 23.783], [10.419, 6.642, 22.024], [10.418, 3.141, 22.026], [5.436, 3.262, 19.528], [2.682, 4.89, 23.794], [1.387, 3.14, 23.418], [1.35, 2.052, 14.716], [7.826, 0.361, 14.609], [7.333, 2.519, 18.809], [7.934, 4.892, 23.781], [6.642, 3.139, 23.412], [9.993, 3.061, 18.712], [9.304, 4.891, 22.31], [1.458, 2.965, 19.273], [8.396, 4.307, 18.973], [5.718, 10.184, 19.687], [0.241, 1.39, 23.838], [3.074, 5.065, 16.576], [9.499, 6.103, 14.445], [5.495, 1.389, 23.844], [7.086, 7.209, 18.821], [6.565, 2.365, 15.769], [1.388, 10.139, 23.418], [0.24, 4.891, 23.84], [2.641, 6.643, 21.837], [1.671, 8.352, 19.371], [10.082, 5.762, 16.28], [9.668, 5.212, 20.199], [3.199, 0.969, 17.36], [10.417, 10.14, 22.027], [5.341, 4.25, 17.635], [1.97, 1.001, 19.423], [5.165, 10.14, 22.031], [6.641, 6.639, 23.412], [2.682, 1.393, 23.795], [5.494, 8.389, 23.843], [8.275, 8.93, 14.706], [9.305, 1.39, 22.311], [9.723, 1.029, 20.168], [2.64, 3.144, 21.835], [7.892, 6.644, 21.825], [0.619, 6.708, 19.791], [4.863, 8.437, 20.259], [2.682, 8.392, 23.792], [4.054, 8.39, 22.321], [7.525, 10.184, 18.774], [0.77, 7.382, 13.809], [5.494, 4.89, 23.843], [7.934, 8.391, 23.78], [4.565, 6.55, 18.142], [0.698, 10.024, 19.95], [8.913, 1.214, 18.327], [0.24, 8.389, 23.84], [5.165, 3.14, 22.031], [6.16, 3.492, 13.57], [6.642, 10.139, 23.413], [9.305, 8.39, 22.31], [2.231, 9.99, 16.681], [6.744, 4.802, 19.993], [3.478, 3.09, 18.66], [5.166, 6.639, 22.029], [4.052, 4.89, 22.322], [2.64, 10.146, 21.836], [1.818, 5.094, 19.026], [7.36, 2.086, 14.343], [1.152, 6.93, 15.82], [3.576, 5.033, 18.066], [3.816, 1.803, 15.626], [7.558, 7.353, 13.49], [5.093, 3.853, 15.412], [4.976, 1.434, 20.294], [8.577, 8.446, 18.453], [10.194, 7.055, 17.997], [10.166, 8.885, 15.105], [6.16, 3.186, 11.604], [3.449, 3.911, 14.317], [6.548, 6.372, 16.931], [2.691, 7.958, 13.824], [0.202, 4.004, 16.031], [7.7, 8.105, 16.403], [7.756, 5.115, 13.763], [4.301, 4.946, 20.215], [8.601, 3.198, 14.269], [10.148, 9.903, 18.137], [0.872, 8.685, 16.829], [5.154, 7.626, 12.595]]}, "structure_after_r2SCAN": {"cell_angstrom": [10.5, 10.5, 29.0], "elements": "O O O O O O Si O Si Si Si O O O O O Si Si Si O O O O O O Si Si Si O O O Si O O O O Si O O O O Si O O O O Si Si O O Si Si O O Si O O O O O Si Si Si Si O O O Si O O O Si O O Hf O O Hf O Hf O O O Hf O Hf O O O O Hf O Hf Hf Hf Hf O O O O O O Hf O O O Hf O Hf O O O O Hf O O Hf Hf O O O Hf O O Hf O Hf O O O Hf Hf O O O Hf Hf O O O O Hf O O V O V O O Sc O Sc O O Sc O Sc O O O Sc O O O Sc O", "tags": "1011100110110100010100100110001000010111100100001000111100111110010101012111221222212211122121112112112221111211222212122112211221112212211122211111111111111111111111", "positions_angstrom": [[7.986, 2.753, 9.739], [5.072, 6.774, 6.454], [5.152, 3.854, 10.17], [7.806, 4.534, 11.563], [0.051, 8.824, 12.542], [7.881, 7.636, 6.117], [1.552, 8.604, 6.459], [7.46, 7.485, 10.755], [4.296, 5.129, 9.714], [4.148, 9.952, 6.292], [7.976, 0.334, 11.605], [5.193, 6.465, 9.981], [2.979, 3.093, 6.361], [3.804, 1.82, 12.768], [3.766, 5.393, 8.184], [9.77, 1.144, 8.549], [4.413, 2.364, 6.593], [6.994, 7.941, 12.218], [8.202, 1.289, 8.952], [2.997, 5.147, 10.671], [1.189, 4.68, 7.943], [5.832, 3.13, 6.285], [1.741, 0.312, 12.054], [2.469, 7.542, 7.324], [9.342, 5.638, 5.396], [2.076, 6.426, 11.005], [3.321, 0.573, 11.857], [9.357, 4.074, 5.842], [6.7, 7.83, 8.308], [0.802, 9.751, 7.323], [1.087, 6.683, 9.751], [0.252, 5.694, 8.804], [4.373, 0.968, 5.744], [9.897, 6.681, 7.804], [2.63, 5.498, 5.861], [7.419, 5.402, 9.127], [3.447, 0.871, 8.746], [7.212, 1.551, 12.32], [0.579, 9.861, 9.942], [2.143, 2.429, 17.183], [1.26, 6.164, 12.35], [7.42, 2.819, 6.565], [1.883, 1.278, 8.563], [10.267, 1.632, 16.366], [0.444, 3.66, 5.754], [4.423, 2.023, 8.181], [1.805, 4.212, 6.486], [0.62, 0.262, 8.562], [7.473, 9.497, 12.373], [3.784, 10.035, 7.884], [9.432, 7.019, 6.263], [6.34, 7.835, 6.731], [4.245, 9.837, 12.288], [9.842, 4.744, 9.757], [6.691, 6.781, 9.525], [3.043, 7.746, 11.169], [8.34, 2.939, 5.156], [7.462, 1.465, 7.498], [5.416, 10.598, 17.906], [3.736, 0.807, 10.318], [1.047, 2.516, 15.944], [8.303, 4.357, 10.006], [3.945, 8.263, 12.429], [3.541, 6.37, 6.909], [8.438, 3.956, 7.24], [7.612, 0.215, 9.999], [2.795, 9.296, 5.587], [3.435, 2.507, 14.229], [5.598, 9.187, 6.167], [9.572, 0.546, 11.706], [0.24, 7.899, 5.72], [0.382, 10.078, 11.554], [8.651, 3.251, 21.695], [8.826, 5.395, 17.189], [6.228, 6.688, 19.777], [10.401, 8.448, 20.114], [8.65, 10.252, 21.696], [4.812, 1.498, 22.192], [6.839, 5.541, 15.175], [2.147, 6.746, 23.287], [8.694, 1.5, 23.652], [11.179, 6.748, 21.894], [11.178, 3.248, 21.896], [6.092, 3.346, 19.438], [3.442, 4.997, 23.664], [2.147, 3.246, 23.288], [1.889, 2.12, 14.601], [8.419, 0.408, 14.443], [7.994, 2.626, 18.745], [8.694, 4.999, 23.65], [7.402, 3.246, 23.282], [10.615, 3.206, 18.529], [10.064, 4.998, 22.18], [2.05, 3.027, 19.147], [9.023, 4.422, 18.89], [6.366, 10.27, 19.518], [1.001, 1.497, 23.708], [3.717, 5.009, 16.467], [9.899, 6.281, 14.451], [6.255, 1.496, 23.713], [7.701, 7.414, 18.699], [7.109, 2.377, 15.734], [2.148, 10.246, 23.288], [1.0, 4.998, 23.71], [3.401, 6.75, 21.706], [2.342, 8.425, 19.182], [10.616, 5.822, 16.199], [10.354, 5.306, 20.075], [3.811, 1.048, 17.253], [11.177, 10.247, 21.897], [5.928, 4.218, 17.565], [2.677, 1.061, 19.228], [5.925, 10.247, 21.9], [7.401, 6.746, 23.281], [3.442, 1.5, 23.665], [6.254, 8.496, 23.713], [8.889, 8.984, 14.45], [10.064, 1.497, 22.18], [10.532, 1.212, 20.034], [3.399, 3.252, 21.705], [8.652, 6.751, 21.695], [1.277, 6.797, 19.656], [5.48, 8.546, 20.116], [3.442, 8.499, 23.662], [4.814, 8.497, 22.191], [8.205, 10.315, 18.682], [1.155, 7.491, 13.8], [6.254, 4.997, 23.713], [8.694, 8.498, 23.65], [5.238, 6.573, 17.972], [1.408, 10.105, 19.808], [9.581, 1.333, 18.235], [1.0, 8.496, 23.71], [5.925, 3.247, 21.9], [6.59, 3.55, 13.618], [7.401, 10.246, 23.282], [10.065, 8.497, 22.18], [2.881, 10.067, 16.557], [7.384, 4.939, 19.889], [4.08, 3.16, 18.604], [5.926, 6.746, 21.899], [4.812, 4.996, 22.192], [3.399, 10.253, 21.706], [2.458, 5.151, 18.906], [7.837, 2.123, 14.275], [1.699, 6.95, 15.712], [4.221, 5.042, 17.975], [4.36, 1.945, 15.5], [7.902, 7.318, 13.385], [5.568, 3.916, 15.387], [5.643, 1.506, 20.159], [9.242, 8.577, 18.308], [10.811, 7.146, 17.89], [10.729, 8.973, 15.144], [6.173, 3.204, 11.717], [3.981, 3.994, 14.104], [7.168, 6.613, 16.766], [3.052, 8.032, 13.728], [0.726, 4.075, 15.843], [8.276, 8.245, 16.205], [8.137, 5.151, 13.673], [4.953, 5.05, 20.081], [9.053, 3.264, 14.12], [10.82, 10.017, 18.033], [1.525, 8.739, 16.749], [5.443, 7.629, 12.51]]}, "run_times": ["melt and quench of 2 cells with the learned potential PET-MAD, 64 runs (166 atoms): 2,687 to 6,491 s each on 4 vCPUs (AMD EPYC, Intel Xeon).", "r²SCAN relaxation, 128 runs (166 atoms): 112 to 1,077 s each on 16 vCPUs (AMD EPYC, Intel Xeon).", "HSE06 single point, 4 runs (166 atoms): 555 to 1,062 s each on 16 vCPUs (AMD EPYC, Intel Xeon)."]}